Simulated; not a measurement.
{"material": "amorphous TiZrO₄ on Ge", "family": "amorphous insulators on silicon, germanium and other cubic channels", "design": {"channel": "Ge", "host": "Ti", "guest": "Zr", "share": 0.5, "nitrogen": 0}, "what": "one periodic stack of amorphous TiZrO₄ and Ge(001), with two interfaces", "formula": "Ti21Zr21Ge88O100", "method": "A stack is periodic, with two abrupt interfaces on Ge(001), and has no native oxide, interlayer, hydrogen or fixed charge. The insulator has just enough extra anions to take the electrons of the faces' cut bonds. The insulator was melted and quenched between the faces by the learned potential PET-MAD, with every mass set to 25 u, under restraints that keep the channel whole, its back bonds free of anions, the anions apart and the film unpolarised. Then r²SCAN relaxed it for up to about eight steps at one k-point, with the channel's inner planes held, and lined up the two sides by the potentials at their atoms. The insulator's edges are medians over 6 cells of the glass alone, which PET-MAD quenched and r²SCAN relaxed. They are from PBE0 with 1/ε∞ of exact exchange, in one snapshot of PET-MAD's zero-point and 300 K vibrations. The channel's edges are HSE06's at r²SCAN's lattice, with the valence edge raised as spin–orbit coupling raises r²SCAN's. The code is our DFT code, but for the channel's lattice and spin–orbit shift and the glass's ε∞, which are VASP's.", "check_against_measurements": {"summary": "This method failed its check, against internal photoemission from one group on 12 channels and photoemission from seven groups on silicon. Between channels, a change in the insulator's conduction edge over the channel's valence edge was 0.68 eV off (root mean square), where 0.5 was allowed and predicting no change gives 0.70. A change of insulator was 0.69 eV off for electrons, against 0.64, and 0.87 for holes, against 0.92. Without silica, both were about twice as far off as predicting no change. Against internal photoemission, the conduction edges of insulators other than silica lay 0.5 eV too low on silicon, on average, and 0.5 eV too high on germanium. Barriers for holes were 0.7 eV too high on average, and Al₂O₃'s and HfO₂'s on silicon 0.9 to 2.3 eV too high. Nine of the alloy channels weren't compared, SiGe among them. The channel's gap, which the barrier for electrons subtracts, is unchecked, as are the density, the permittivity and the bonds.", "properties": {}}, "caveats": ["The potential feels no long-range field, and it sets where the ions near the interface end up, and so the interface's dipole. Melting eight pairs again in r²SCAN moved their mean barriers by up to 0.7 eV, and the standard errors leave that out.", "A stack has a gap if r²SCAN gives it over 0.3 eV at its one k-point. The others are averaged in, and the mean is unsound if they are the majority.", "By our own rule, a cell is partly crystallised if its cations' strongest Bragg peak is over half a perfect crystal's. Glassy ones have 0.15 to 0.4 of it, and some lie between.", "The hybrid's gaps of these glasses can miss those of real films by about 2 eV either way. Silica's is 9.9 eV against a measured 8.9 (Afanas'ev and Stesmans, 2000)."], "this_stack": {"electron_barrier_ev": 2.101, "hole_barrier_ev": 2.317, "r2scan_gap_at_one_k_point_ev": 0.736}, "mean_of_all_stacks": {"electron_barrier_ev": 1.572, "hole_barrier_ev": 2.846, "percent_with_a_gap": 100.0}, "partly_crystallised": false, "strongest_bragg_peak_of_the_cations": 0.28, "mean_atom_of_the_channel_faces": {"bonds_to_insulator_anions": 2.062, "bonds_to_insulator_cations": 0.0, "bonds_along_the_face": 0.0, "share_with_under_four_bonds": 0.0}, "largest_force_left_ev_angstrom": 0.125, "quench_ps": 13.8, "structure_from_learned_potential": {"lattice_angstrom": [[11.361, 0.0, 0.0], [0.0, 11.361, 0.0], [0.0, 0.0, 32.556]], "sites_fractional": [["Ge", 0.0293, 0.0056, 0.4459], ["Ge", 0.2991, 0.2577, 0.4411], ["Ge", 0.023, 0.527, 0.4371], ["Ge", 0.2217, 0.7446, 0.4366], ["Ge", 0.5194, 0.0283, 0.438], ["Ge", 0.7281, 0.2406, 0.4382], ["Ge", 0.4915, 0.4858, 0.4256], ["Ge", 0.7072, 0.7057, 0.4442], ["Ge", 0.1348, 0.3695, 0.4001], ["Ge", 0.3802, 0.122, 0.3896], ["Ge", 0.1109, 0.8751, 0.3918], ["Ge", 0.3661, 0.6323, 0.3933], ["Ge", 0.6307, 0.3693, 0.3874], ["Ge", 0.8832, 0.1217, 0.4015], ["Ge", 0.6261, 0.8724, 0.3993], ["Ge", 0.868, 0.6242, 0.3958], ["Ge", 0.0013, 0.2495, 0.354], ["Ge", 0.246, 0.9967, 0.3499], ["Ge", 0.9913, 0.7475, 0.3495], ["Ge", 0.2474, 0.4977, 0.3509], ["Ge", 0.4999, 0.2481, 0.3466], ["Ge", 0.7556, 0.9985, 0.3539], ["Ge", 0.5002, 0.754, 0.3514], ["Ge", 0.7535, 0.5015, 0.3485], ["Ge", 0.125, 0.125, 0.3053], ["Ge", 0.375, 0.375, 0.3053], ["Ge", 0.125, 0.625, 0.3053], ["Ge", 0.375, 0.875, 0.3053], ["Ge", 0.625, 0.125, 0.3053], ["Ge", 0.875, 0.375, 0.3053], ["Ge", 0.625, 0.625, 0.3053], ["Ge", 0.875, 0.875, 0.3053], ["Ge", 0.0, 0.0, 0.2617], ["Ge", 0.25, 0.25, 0.2617], ["Ge", 0.0, 0.5, 0.2617], ["Ge", 0.25, 0.75, 0.2617], ["Ge", 0.5, 0.0, 0.2617], ["Ge", 0.75, 0.25, 0.2617], ["Ge", 0.5, 0.5, 0.2617], ["Ge", 0.75, 0.75, 0.2617], ["Ge", 0.125, 0.375, 0.2181], ["Ge", 0.375, 0.125, 0.2181], ["Ge", 0.125, 0.875, 0.2181], ["Ge", 0.375, 0.625, 0.2181], ["Ge", 0.625, 0.375, 0.2181], ["Ge", 0.875, 0.125, 0.2181], ["Ge", 0.625, 0.875, 0.2181], ["Ge", 0.875, 0.625, 0.2181], ["Ge", 0.0, 0.25, 0.1745], ["Ge", 0.25, 0.0, 0.1745], ["Ge", 0.0, 0.75, 0.1745], ["Ge", 0.25, 0.5, 0.1745], ["Ge", 0.5, 0.25, 0.1745], ["Ge", 0.75, 0.0, 0.1745], ["Ge", 0.5, 0.75, 0.1745], ["Ge", 0.75, 0.5, 0.1745], ["Ge", 0.125, 0.125, 0.1309], ["Ge", 0.375, 0.375, 0.1309], ["Ge", 0.125, 0.625, 0.1309], ["Ge", 0.375, 0.875, 0.1309], ["Ge", 0.625, 0.125, 0.1309], ["Ge", 0.875, 0.375, 0.1309], ["Ge", 0.625, 0.625, 0.1309], ["Ge", 0.875, 0.875, 0.1309], ["Ge", 0.0039, 0.0024, 0.0821], ["Ge", 0.251, 0.2456, 0.0856], ["Ge", 0.9999, 0.5011, 0.0892], ["Ge", 0.2493, 0.7529, 0.0852], ["Ge", 0.4967, 0.0033, 0.0851], ["Ge", 0.7533, 0.248, 0.0838], ["Ge", 0.5008, 0.5021, 0.0854], ["Ge", 0.7446, 0.7549, 0.0867], ["Ge", 0.1259, 0.3789, 0.0466], ["Ge", 0.3689, 0.1206, 0.038], ["Ge", 0.1275, 0.8711, 0.037], ["Ge", 0.383, 0.6374, 0.0419], ["Ge", 0.6187, 0.3703, 0.0414], ["Ge", 0.8909, 0.1389, 0.0348], ["Ge", 0.6274, 0.8855, 0.0407], ["Ge", 0.8727, 0.6251, 0.0481], ["Ge", 0.9884, 0.3152, 0.9911], ["Ge", 0.2537, 0.9887, 0.9883], ["Ge", 0.9845, 0.7431, 0.9988], ["Ge", 0.2548, 0.5025, 0.006], ["Ge", 0.5171, 0.225, 0.9951], ["Ge", 0.7665, 0.9978, 0.9958], ["Ge", 0.4775, 0.7902, 0.9948], ["Ge", 0.7559, 0.4974, 0.005], ["O", 0.4399, 0.0475, 0.6955], ["Zr", 0.2855, 0.9888, 0.5039], ["Zr", 0.7115, 0.8023, 0.7387], ["O", 0.3766, 0.2173, 0.5663], ["O", 0.857, 0.7067, 0.6205], ["Zr", 0.3672, 0.3625, 0.9138], ["Ti", 0.8539, 0.3707, 0.785], ["Ti", 0.983, 0.8773, 0.8272], ["O", 0.2835, 0.7773, 0.8875], ["O", 0.0395, 0.9088, 0.606], ["O", 0.2334, 0.9091, 0.667], ["O", 0.2447, 0.2457, 0.8983], ["O", 0.7439, 0.7429, 0.8887], ["O", 0.2895, 0.5317, 0.6763], ["O", 0.4487, 0.9262, 0.8399], ["Zr", 0.6291, 0.3571, 0.8618], ["O", 0.5332, 0.4508, 0.9095], ["Ti", 0.0242, 0.557, 0.8152], ["Zr", 0.861, 0.834, 0.9208], ["O", 0.2063, 0.54, 0.8156], ["O", 0.6516, 0.6266, 0.768], ["O", 0.7045, 0.8202, 0.799], ["Ti", 0.5919, 0.0456, 0.6747], ["O", 0.7004, 0.5815, 0.9647], ["Zr", 0.6927, 0.056, 0.585], ["Zr", 0.5053, 0.8142, 0.5886], ["O", 0.4075, 0.2822, 0.7638], ["O", 0.8844, 0.5833, 0.6944], ["O", 0.9596, 0.3658, 0.733], ["Ti", 0.1553, 0.1181, 0.8927], ["O", 0.0817, 0.6312, 0.759], ["O", 0.2582, 0.8312, 0.479], ["Ti", 0.9904, 0.6884, 0.7169], ["O", 0.4878, 0.6854, 0.8722], ["O", 0.0579, 0.3621, 0.945], ["Zr", 0.3198, 0.6209, 0.8592], ["O", 0.2784, 0.7363, 0.7246], ["O", 0.8858, 0.798, 0.7316], ["O", 0.9643, 0.9597, 0.4917], ["O", 0.3147, 0.2682, 0.6814], ["O", 0.5337, 0.0115, 0.9038], ["Ti", 0.8734, 0.1414, 0.837], ["Zr", 0.2202, 0.9379, 0.6036], ["Zr", 0.7557, 0.6689, 0.8242], ["O", 0.5863, 0.4065, 0.8014], ["O", 0.7394, 0.3994, 0.7372], ["O", 0.9281, 0.7259, 0.8207], ["O", 0.7161, 0.0793, 0.8614], ["O", 0.0152, 0.402, 0.8064], ["O", 0.9414, 0.7891, 0.553], ["O", 0.5678, 0.9645, 0.6234], ["Zr", 0.4367, 0.8503, 0.8978], ["O", 0.4565, 0.982, 0.4836], ["O", 0.4103, 0.3739, 0.4529], ["O", 0.211, 0.2667, 0.8101], ["O", 0.705, 0.2624, 0.91], ["O", 0.3714, 0.8914, 0.9682], ["O", 0.5113, 0.4299, 0.7049], ["O", 0.5612, 0.0805, 0.7876], ["Zr", 0.6166, 0.6084, 0.9119], ["O", 0.8637, 0.0423, 0.5678], ["Zr", 0.0384, 0.411, 0.602], ["O", 0.697, 0.5326, 0.8625], ["O", 0.6772, 0.8772, 0.5632], ["Ti", 0.3121, 0.3802, 0.8], ["O", 0.6387, 0.122, 0.9829], ["O", 0.766, 0.9946, 0.9396], ["O", 0.9993, 0.146, 0.8714], ["O", 0.6145, 0.1562, 0.5456], ["Zr", 0.4831, 0.2503, 0.5226], ["O", 0.5265, 0.4237, 0.5254], ["O", 0.2458, 0.5228, 0.9064], ["O", 0.1966, 0.7522, 0.6054], ["O", 0.0215, 0.5674, 0.8707], ["O", 0.4767, 0.3242, 0.6269], ["O", 0.26, 0.1052, 0.6288], ["Zr", 0.2875, 0.9308, 0.8084], ["Zr", 0.2599, 0.0678, 0.6932], ["O", 0.3367, 0.1851, 0.4879], ["O", 0.3145, 0.7371, 0.8055], ["O", 0.1459, 0.5927, 0.982], ["Ti", 0.6484, 0.1223, 0.9225], ["O", 0.733, 0.7218, 0.496], ["O", 0.0406, 0.58, 0.5928], ["O", 0.2011, 0.35, 0.6046], ["O", 0.1267, 0.1402, 0.7224], ["O", 0.3922, 0.5249, 0.762], ["O", 0.5318, 0.7531, 0.9452], ["O", 0.5138, 0.6827, 0.5403], ["Ti", 0.3382, 0.4118, 0.7085], ["O", 0.7233, 0.4566, 0.6545], ["O", 0.2119, 0.4007, 0.7463], ["O", 0.8759, 0.8609, 0.9855], ["O", 0.8669, 0.4107, 0.9815], ["O", 0.4802, 0.2318, 0.9428], ["O", 0.9711, 0.6943, 0.9455], ["O", 0.9373, 0.3524, 0.5552], ["Ti", 0.8628, 0.4256, 0.6943], ["O", 0.6799, 0.1563, 0.6385], ["O", 0.949, 0.4884, 0.4827], ["O", 0.1481, 0.0017, 0.5464], ["Ti", 0.4699, 0.1411, 0.7494], ["Zr", 0.2709, 0.7102, 0.6639], ["O", 0.6025, 0.1566, 0.4562], ["Ti", 0.5609, 0.0637, 0.8447], ["O", 0.5876, 0.1927, 0.7093], ["Ti", 0.5929, 0.5654, 0.5194], ["O", 0.42, 0.7551, 0.6357], ["O", 0.1696, 0.0617, 0.4587], ["Zr", 0.6029, 0.3231, 0.6655], ["O", 0.8554, 0.5339, 0.7966], ["Ti", 0.0292, 0.7358, 0.6102], ["Ti", 0.8477, 0.4192, 0.5173], ["O", 0.6681, 0.9484, 0.7079], ["Zr", 0.7741, 0.7321, 0.5607], ["O", 0.3813, 0.4311, 0.85], ["Ti", 0.3235, 0.2592, 0.6189], ["O", 0.782, 0.2996, 0.8306], ["O", 0.0714, 0.715, 0.669], ["O", 0.9471, 0.3701, 0.6504], ["O", 0.5927, 0.5787, 0.4579], ["O", 0.18, 0.0439, 0.9451], ["Zr", 0.0789, 0.5313, 0.9271], ["O", 0.6648, 0.7009, 0.689], ["O", 0.1186, 0.8871, 0.7998], ["O", 0.3362, 0.4107, 0.9728], ["O", 0.327, 0.0371, 0.7605], ["O", 0.1257, 0.6324, 0.4554], ["O", 0.749, 0.5367, 0.5407], ["Ti", 0.5842, 0.4848, 0.7562], ["O", 0.364, 0.9138, 0.5635], ["O", 0.9303, 0.2074, 0.7873], ["Ti", 0.7322, 0.6275, 0.6486], ["O", 0.9804, 0.8905, 0.884], ["O", 0.889, 0.9966, 0.813], ["O", 0.6441, 0.6743, 0.6044], ["O", 0.7658, 0.3185, 0.4834], ["Zr", 0.0917, 0.2647, 0.763], ["Ti", 0.9826, 0.9514, 0.5502], ["O", 0.2308, 0.03, 0.856], ["O", 0.5172, 0.2126, 0.8577], ["Ti", 0.2639, 0.6344, 0.766]]}, "structure_after_r2scan": {"lattice_angstrom": [[11.361, 0.0, 0.0], [0.0, 11.361, 0.0], [0.0, 0.0, 32.556]], "sites_fractional": [["Ge", 0.0148, 0.0017, 0.4435], ["Ge", 0.2966, 0.2768, 0.4381], ["Ge", 0.0292, 0.5363, 0.4377], ["Ge", 0.2234, 0.7537, 0.4351], ["Ge", 0.5131, 0.0337, 0.4401], ["Ge", 0.7249, 0.2415, 0.436], ["Ge", 0.4931, 0.4947, 0.4229], ["Ge", 0.7094, 0.7021, 0.4455], ["Ge", 0.1327, 0.3787, 0.3993], ["Ge", 0.3763, 0.1278, 0.3909], ["Ge", 0.1085, 0.8766, 0.3905], ["Ge", 0.367, 0.6401, 0.3924], ["Ge", 0.629, 0.3722, 0.3864], ["Ge", 0.877, 0.1226, 0.4002], ["Ge", 0.6213, 0.8708, 0.4024], ["Ge", 0.8682, 0.624, 0.3966], ["Ge", 0.0015, 0.2516, 0.3534], ["Ge", 0.2464, 0.9989, 0.3495], ["Ge", 0.9905, 0.7467, 0.3486], ["Ge", 0.2492, 0.5011, 0.3503], ["Ge", 0.4994, 0.247, 0.3463], ["Ge", 0.7517, 0.9965, 0.3538], ["Ge", 0.5014, 0.757, 0.3505], ["Ge", 0.7554, 0.5021, 0.3478], ["Ge", 0.125, 0.125, 0.3053], ["Ge", 0.375, 0.375, 0.3053], ["Ge", 0.125, 0.625, 0.3053], ["Ge", 0.375, 0.875, 0.3053], ["Ge", 0.625, 0.125, 0.3053], ["Ge", 0.875, 0.375, 0.3053], ["Ge", 0.625, 0.625, 0.3053], ["Ge", 0.875, 0.875, 0.3053], ["Ge", 0.0, 0.0, 0.2617], ["Ge", 0.25, 0.25, 0.2617], ["Ge", 0.0, 0.5, 0.2617], ["Ge", 0.25, 0.75, 0.2617], ["Ge", 0.5, 0.0, 0.2617], ["Ge", 0.75, 0.25, 0.2617], ["Ge", 0.5, 0.5, 0.2617], ["Ge", 0.75, 0.75, 0.2617], ["Ge", 0.125, 0.375, 0.2181], ["Ge", 0.375, 0.125, 0.2181], ["Ge", 0.125, 0.875, 0.2181], ["Ge", 0.375, 0.625, 0.2181], ["Ge", 0.625, 0.375, 0.2181], ["Ge", 0.875, 0.125, 0.2181], ["Ge", 0.625, 0.875, 0.2181], ["Ge", 0.875, 0.625, 0.2181], ["Ge", 0.0, 0.25, 0.1745], ["Ge", 0.25, 0.0, 0.1745], ["Ge", 0.0, 0.75, 0.1745], ["Ge", 0.25, 0.5, 0.1745], ["Ge", 0.5, 0.25, 0.1745], ["Ge", 0.75, 0.0, 0.1745], ["Ge", 0.5, 0.75, 0.1745], ["Ge", 0.75, 0.5, 0.1745], ["Ge", 0.125, 0.125, 0.1309], ["Ge", 0.375, 0.375, 0.1309], ["Ge", 0.125, 0.625, 0.1309], ["Ge", 0.375, 0.875, 0.1309], ["Ge", 0.625, 0.125, 0.1309], ["Ge", 0.875, 0.375, 0.1309], ["Ge", 0.625, 0.625, 0.1309], ["Ge", 0.875, 0.875, 0.1309], ["Ge", 0.004, 0.0006, 0.0826], ["Ge", 0.2516, 0.2435, 0.0864], ["Ge", 0.0015, 0.4995, 0.0898], ["Ge", 0.2501, 0.7506, 0.0858], ["Ge", 0.4979, 0.0007, 0.0856], ["Ge", 0.7544, 0.246, 0.0843], ["Ge", 0.5016, 0.5001, 0.0866], ["Ge", 0.7462, 0.7532, 0.0872], ["Ge", 0.129, 0.3783, 0.0477], ["Ge", 0.3674, 0.1162, 0.0389], ["Ge", 0.125, 0.8652, 0.0376], ["Ge", 0.383, 0.6322, 0.0429], ["Ge", 0.6178, 0.3675, 0.0427], ["Ge", 0.8897, 0.1342, 0.0349], ["Ge", 0.6279, 0.8816, 0.041], ["Ge", 0.8734, 0.6216, 0.0488], ["Ge", 0.9897, 0.3125, 0.9943], ["Ge", 0.256, 0.9784, 0.9907], ["Ge", 0.9803, 0.7401, 0.9994], ["Ge", 0.2578, 0.4981, 0.0064], ["Ge", 0.5169, 0.2197, 0.9984], ["Ge", 0.7604, 0.9982, 0.9966], ["Ge", 0.4796, 0.7813, 0.997], ["Ge", 0.7561, 0.4919, 0.0073], ["O", 0.4423, 0.0223, 0.6974], ["Zr", 0.2633, 0.0177, 0.4982], ["Zr", 0.7142, 0.7762, 0.7386], ["O", 0.3694, 0.1652, 0.5633], ["O", 0.8632, 0.6803, 0.6197], ["Zr", 0.3678, 0.3541, 0.9149], ["Ti", 0.8617, 0.3485, 0.7857], ["Ti", 0.9865, 0.8583, 0.8297], ["O", 0.2825, 0.7622, 0.8866], ["O", 0.0453, 0.8847, 0.6038], ["O", 0.2424, 0.8859, 0.6655], ["O", 0.2494, 0.2315, 0.9012], ["O", 0.7419, 0.7281, 0.8895], ["O", 0.2879, 0.5082, 0.6772], ["O", 0.4576, 0.9028, 0.841], ["Zr", 0.6377, 0.343, 0.8626], ["O", 0.5368, 0.435, 0.9104], ["Ti", 0.0274, 0.5398, 0.8144], ["Zr", 0.8517, 0.8281, 0.9222], ["O", 0.2113, 0.52, 0.815], ["O", 0.6571, 0.6012, 0.7686], ["O", 0.7067, 0.7979, 0.7989], ["Ti", 0.5948, 0.0208, 0.6767], ["O", 0.7008, 0.5742, 0.9666], ["Zr", 0.6966, 0.026, 0.5871], ["Zr", 0.5104, 0.7824, 0.5926], ["O", 0.4097, 0.2631, 0.7639], ["O", 0.8912, 0.5539, 0.6944], ["O", 0.96, 0.3338, 0.7328], ["Ti", 0.164, 0.1014, 0.8939], ["O", 0.0847, 0.6111, 0.7592], ["O", 0.2674, 0.8552, 0.473], ["Ti", 0.9944, 0.6645, 0.7158], ["O", 0.4865, 0.6679, 0.8749], ["O", 0.0578, 0.3601, 0.9479], ["Zr", 0.3206, 0.6059, 0.8592], ["O", 0.2793, 0.7174, 0.7245], ["O", 0.8883, 0.7707, 0.7315], ["O", 0.9661, 0.9451, 0.4906], ["O", 0.3215, 0.2445, 0.6792], ["O", 0.5347, 0.9895, 0.9062], ["Ti", 0.8797, 0.121, 0.8388], ["Zr", 0.2272, 0.9144, 0.6021], ["Zr", 0.7599, 0.6503, 0.8251], ["O", 0.5887, 0.3856, 0.8029], ["O", 0.7453, 0.3788, 0.7398], ["O", 0.9313, 0.7081, 0.821], ["O", 0.7224, 0.0566, 0.8631], ["O", 0.0216, 0.3836, 0.8049], ["O", 0.9453, 0.7645, 0.5521], ["O", 0.5751, 0.9349, 0.6272], ["Zr", 0.4361, 0.8349, 0.8999], ["O", 0.4494, 0.0233, 0.4899], ["O", 0.4021, 0.3927, 0.4494], ["O", 0.2152, 0.2479, 0.8113], ["O", 0.7149, 0.2521, 0.912], ["O", 0.3715, 0.8793, 0.9711], ["O", 0.5151, 0.4047, 0.7044], ["O", 0.5629, 0.0733, 0.7918], ["Zr", 0.6173, 0.5944, 0.9132], ["O", 0.8668, 0.0131, 0.5688], ["Zr", 0.0462, 0.3891, 0.5993], ["O", 0.7022, 0.5161, 0.8648], ["O", 0.677, 0.8497, 0.5656], ["Ti", 0.3148, 0.3631, 0.8006], ["O", 0.6364, 0.1177, 0.9851], ["O", 0.7586, 0.9878, 0.9414], ["O", 0.0071, 0.1255, 0.8728], ["O", 0.6197, 0.1276, 0.5484], ["Zr", 0.485, 0.2083, 0.522], ["O", 0.5261, 0.3838, 0.525], ["O", 0.2495, 0.5101, 0.9078], ["O", 0.2004, 0.7274, 0.6054], ["O", 0.0308, 0.5529, 0.8701], ["O", 0.4798, 0.2927, 0.6217], ["O", 0.2561, 0.0824, 0.6288], ["Zr", 0.2957, 0.9101, 0.8104], ["Zr", 0.2652, 0.0463, 0.6918], ["O", 0.3147, 0.2069, 0.4863], ["O", 0.3211, 0.7172, 0.8052], ["O", 0.1502, 0.5881, 0.9821], ["Ti", 0.6341, 0.124, 0.9231], ["O", 0.7527, 0.725, 0.4951], ["O", 0.046, 0.5563, 0.5906], ["O", 0.2096, 0.3267, 0.601], ["O", 0.1352, 0.1151, 0.7238], ["O", 0.3915, 0.502, 0.7615], ["O", 0.5288, 0.7372, 0.9476], ["O", 0.5232, 0.649, 0.5423], ["Ti", 0.3402, 0.3881, 0.708], ["O", 0.728, 0.4251, 0.6557], ["O", 0.2139, 0.3748, 0.7456], ["O", 0.8717, 0.8544, 0.9867], ["O", 0.8634, 0.399, 0.9851], ["O", 0.4834, 0.2231, 0.9454], ["O", 0.9685, 0.6863, 0.9471], ["O", 0.9392, 0.3361, 0.5536], ["Ti", 0.8689, 0.3971, 0.693], ["O", 0.6819, 0.1302, 0.6399], ["O", 0.9622, 0.4866, 0.4837], ["O", 0.153, 0.9854, 0.5453], ["Ti", 0.4713, 0.1214, 0.7511], ["Zr", 0.2737, 0.688, 0.6639], ["O", 0.6004, 0.1614, 0.4569], ["Ti", 0.5689, 0.04, 0.8476], ["O", 0.5871, 0.1715, 0.7094], ["Ti", 0.5881, 0.5276, 0.519], ["O", 0.4299, 0.7158, 0.64], ["O", 0.1472, 0.0766, 0.4565], ["Zr", 0.6002, 0.2958, 0.6636], ["O", 0.8597, 0.5122, 0.7993], ["Ti", 0.0328, 0.7136, 0.608], ["Ti", 0.858, 0.4098, 0.5147], ["O", 0.6706, 0.9269, 0.7113], ["Zr", 0.775, 0.7067, 0.559], ["O", 0.3819, 0.4125, 0.8511], ["Ti", 0.3267, 0.2298, 0.6154], ["O", 0.7888, 0.2798, 0.832], ["O", 0.0719, 0.6946, 0.668], ["O", 0.9589, 0.3507, 0.6493], ["O", 0.5966, 0.5714, 0.4597], ["O", 0.183, 0.0303, 0.9469], ["Zr", 0.0803, 0.5263, 0.9281], ["O", 0.6746, 0.6734, 0.6885], ["O", 0.1256, 0.8687, 0.8046], ["O", 0.339, 0.4011, 0.9749], ["O", 0.3343, 0.0174, 0.7633], ["O", 0.1301, 0.6428, 0.4568], ["O", 0.7485, 0.5207, 0.5368], ["Ti", 0.5954, 0.4574, 0.7557], ["O", 0.3761, 0.8771, 0.5716], ["O", 0.9382, 0.1858, 0.7898], ["Ti", 0.7416, 0.5986, 0.6481], ["O", 0.9773, 0.8743, 0.8864], ["O", 0.8928, 0.9763, 0.8143], ["O", 0.6529, 0.6417, 0.6047], ["O", 0.775, 0.3145, 0.4808], ["Zr", 0.0978, 0.2411, 0.7634], ["Ti", 0.9845, 0.9262, 0.5487], ["O", 0.2455, 0.0126, 0.8593], ["O", 0.5339, 0.1896, 0.8678], ["Ti", 0.2685, 0.6141, 0.7654]]}, "definitions": "The barrier for holes is the channel's valence edge less the insulator's, and that for electrons is the insulator's conduction edge less the channel's. By our own rule, the glass's valence edge passes over one filled level for every 20 anions, which in oxides usually puts it 0.2 to 0.7 eV under the highest, and with nitrogen can put it further. Its conduction edge passes over up to as many empty levels that are spread over fewer than ten atoms.", "run_times": ["r²SCAN and HSE06 on the channel's crystal in our DFT code (8 atoms): 44 s on 16 vCPUs (Intel Xeon).", "melt, quench and vibrations of the glass with PET-MAD, 6 runs (102 atoms): 2,194 to 2,391 s each on 4 vCPUs (AMD EPYC).", "r²SCAN relaxation of the glass in our DFT code, 6 runs (102 atoms): 197 to 499 s each on 16 vCPUs (AMD EPYC, Intel Xeon).", "levels of the glass in our DFT code, once with HSE06 and twice with dielectric-dependent PBE0, 6 runs (102 atoms): 235 to 351 s each on 16 vCPUs (AMD EPYC, Intel Xeon).", "melt and quench of the insulator on the channel with PET-MAD, 10 runs (230 atoms): 621 to 3,960 s each on 16 vCPUs (AMD EPYC, Intel Xeon).", "r²SCAN relaxation of the stack in our DFT code, 10 runs (230 atoms): 264 to 500 s each on 16 vCPUs (AMD EPYC, Intel Xeon)."]}